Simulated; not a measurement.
{"material": "amorphous Si₂₁Ge₁₅Te₅₆Se₈", "nominal_atomic_percent": {"Ge": 15.0, "Se": 8.0, "Si": 21.0, "Te": 56.0}, "how_its_cells_were_made": "A learned potential (a NEP) cooled 6 melts of about 100 atoms (starting temperature 1200 K) at 0.7 K/ps, under 0.3 GPa, and another, PET-MAD, annealed them. VASP, in r²SCAN+rVV10 without spin, then relaxed each glass's atoms and volume at 0 K. The melts were cooled under a load, which was chosen to bring six trial glasses near their measured densities. So fast a quench leaves more disorder than a real glass has, and the composition may really crystallise or unmix.", "cell": "Number 6 of 6. One cell's values scatter about the glass's.", "atoms_in_the_cell": {"Ge": 15, "Se": 8, "Si": 21, "Te": 56}, "structure": {"method": "A learned potential's quench, last relaxed in r²SCAN+rVV10 by our DFT code.", "cubic_cell_side_angstrom": 14.902, "positions_angstrom": {"Ge": [[8.6, 11.26, 12.12], [4.13, 2.91, 14.08], [9.95, 9.61, 13.41], [2.87, 8.92, 12.56], [6.07, 5.0, 2.04], [3.6, 7.97, 0.39], [7.51, 1.03, 4.44], [11.98, 4.93, 5.17], [12.75, 6.86, 3.76], [12.38, 10.07, 13.07], [0.74, 0.35, 7.71], [3.96, 0.84, 6.55], [6.24, 14.5, 12.91], [1.49, 11.73, 8.45], [11.64, 10.53, 3.64]], "Se": [[9.71, 10.73, 5.27], [11.76, 0.4, 1.33], [3.47, 8.42, 2.79], [6.06, 12.17, 7.96], [10.62, 1.67, 9.72], [3.11, 12.95, 1.41], [1.06, 6.89, 10.45], [4.01, 9.3, 6.21]], "Si": [[2.65, 5.64, 11.63], [8.77, 2.07, 11.08], [0.12, 12.18, 3.3], [13.62, 1.45, 0.46], [11.8, 6.71, 12.07], [8.07, 12.05, 4.41], [7.09, 13.22, 6.21], [3.21, 12.24, 14.15], [1.81, 9.51, 5.56], [10.9, 3.94, 10.02], [7.85, 2.54, 14.72], [7.75, 10.66, 8.43], [1.31, 8.48, 3.46], [7.7, 8.93, 2.1], [11.33, 2.53, 2.09], [11.53, 5.42, 8.35], [4.58, 4.4, 5.41], [3.81, 7.42, 7.5], [0.9, 13.61, 1.57], [2.32, 8.26, 9.1], [14.61, 13.18, 14.45]], "Te": [[0.29, 6.2, 3.13], [5.67, 2.79, 7.06], [12.04, 2.4, 4.5], [6.63, 0.83, 10.62], [7.16, 9.69, 10.66], [9.13, 7.16, 3.24], [9.95, 12.97, 10.79], [5.22, 14.24, 4.75], [3.55, 3.7, 10.32], [14.57, 12.87, 10.27], [12.56, 4.32, 11.89], [13.69, 5.02, 7.15], [14.7, 9.97, 2.07], [7.79, 8.67, 6.84], [9.7, 1.52, 13.35], [3.34, 4.47, 1.37], [5.92, 0.93, 0.37], [13.84, 13.25, 7.42], [1.5, 5.1, 13.76], [1.67, 1.51, 5.52], [8.89, 3.27, 2.04], [1.64, 2.0, 11.36], [3.08, 14.39, 8.65], [14.03, 0.36, 13.11], [6.14, 7.01, 8.39], [12.4, 12.01, 14.82], [8.58, 0.18, 6.82], [4.69, 7.05, 11.9], [3.76, 13.93, 12.38], [2.02, 11.95, 4.96], [1.01, 11.42, 13.25], [0.77, 1.2, 1.9], [13.33, 10.37, 10.59], [4.78, 10.28, 14.01], [4.19, 2.75, 3.53], [11.37, 7.19, 1.58], [6.06, 6.16, 4.49], [11.37, 7.62, 9.71], [9.79, 5.31, 6.56], [9.36, 10.48, 0.94], [0.36, 9.08, 7.65], [13.62, 7.79, 13.5], [14.61, 2.04, 9.45], [6.32, 7.4, 0.58], [6.47, 4.27, 13.55], [12.96, 3.88, 0.69], [2.55, 5.51, 6.44], [12.58, 8.78, 5.46], [10.08, 11.64, 8.36], [8.51, 4.54, 10.58], [9.54, 7.06, 13.25], [7.72, 12.7, 14.15], [3.31, 10.33, 10.15], [6.26, 10.54, 3.37], [8.67, 13.93, 2.89], [12.9, 12.98, 4.37]]}}, "density": {"method": "The volume that VASP's r²SCAN+rVV10 gave after the learned potential's quench.", "known_error": "It was about 4% under the measured density in 32 chalcogenide glasses and films.", "g_per_cm3": 4.75}, "thermal_conductivity": {"method": "Calculated by the harmonic theory of Allen and Feldman, in r²SCAN+rVV10 without spin, by our plane-wave PAW DFT code. That relaxed the cell's atoms again at its volume, to 0.003 eV/Å, and found its force constants by perturbation theory, at 300 eV and Γ. They were interpolated to 4×4×4 wavevectors, with the long-ranged forces of the Born charges. A mode's diffusivity sums its couplings to the others by the heat flux, and we gave that sum's delta function a Gaussian's standard deviation of 0.34 meV, which is four spacings of the lower half of the modes. The modes have Bose–Einstein statistics, and the structure is frozen at every temperature. Anharmonicity, the long free paths of sound waves, any electrons' heat and a film's interfaces are left out.", "known_error": "It usually reads low, and it failed its check on changes. For about 35 chalcogenide glasses and films at room temperature, it gave a median of about 0.75 of the measured value, and 0.6 to 1.15 for eight in ten. Most bulk selenides read about 0.7, as did Ge₂Sb₂Te₅, the best-measured film, while one laboratory's films and two Te-rich glasses mostly read high. It followed the changes among bulk Ge–Ga–Se glasses, but among like tellurides it did worse than assuming none. Other temperatures are unchecked, and many such glasses soften or crystallise below 600 K.", "at_300_k_w_per_m_k": 0.131, "along_x_y_and_z_at_300_k_w_per_m_k": [0.113, 0.139, 0.141], "by_temperature_w_per_m_k": {"100 K": 0.122, "150 K": 0.127, "200 K": 0.129, "250 K": 0.13, "300 K": 0.131, "400 K": 0.132, "500 K": 0.132, "600 K": 0.133}}, "dielectric_response": {"method": "Perturbation theory in r²SCAN+rVV10 by our DFT code, on one shifted k-point, with the ions' part from the harmonic modes at Γ. One soft mode can dominate that part in a cell.", "known_error": "These weren't checked against measurements, and defect levels in a quenched cell's gap can inflate them. In 99 chalcogenide cells the electronic constant was a median 6% above that of a method in VASP, and the static one 9%.", "electronic_dielectric_constant": 10.5, "static_dielectric_constant": 16.9, "mean_born_charges_e": {"Ge": 2.0, "Se": -1.76, "Si": 1.95, "Te": -1.01}}, "run_times": ["r²SCAN+rVV10 relaxation, perturbation theory with a field and Allen–Feldman sums in our DFT code (100 atoms): 1,001 s on 16 vCPUs (AMD EPYC)."]}